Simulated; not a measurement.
{"formula": "Mg4CuAg3", "space_group": "P4/mmm", "property": "relaxed structure and formation energy", "method": {"name": "r²SCAN", "program": "dft", "known_error": "On alloys and other crystals with few anions or none in our tests, it missed measured formation enthalpies by 0.05 eV per atom and volumes by 1.5% on average. Its competing phases and elements may have used any of our builds. Put on one zero, their energies agreed within 0.13 meV per atom in nine of ten, but about one magnetic run in fifty ended in another state."}, "notes": ["A learned potential took the relaxation's first steps, and DFT finished it. No distortion of lower symmetry was looked for, except any that an order of spins or orbitals brings, so the crystal may be unstable against one.", "The hull is built from a list of measured and predicted phases of these elements, in the same method. Most of those were relaxed by a learned potential and then loosely by DFT, which in a few left the potential's cell as it was.", "In our tests the cohesive energies of 22 transition metals missed by 0.4 eV per atom on average, and a compound carries its elements' errors in proportion.", "The states at the Fermi level are averaged over about 0.1 eV.", "A label such as Mg1 counts that element's sites, in the structure's order.", "The formation energy is relative to hcp Mg, fcc Cu and fcc Ag.", "Our list of phases has no other structure of this formula, so none was compared."], "structure": {"cell": {"a": 3.245, "c": 13.159}, "sites": [["Mg", "2g", 0, 0, 0.1142], ["Mg", "2g", 0, 0, 0.3711], ["Cu", "1c", 0.5, 0.5, 0], ["Ag", "1d", 0.5, 0.5, 0.5], ["Ag", "2h", 0.5, 0.5, 0.2421]], "relaxed_in": "r²SCAN", "before_relaxation": {"source": "a calculated one from the Alexandria database", "space_group": "P4/mmm", "cell": {"a": 3.282, "c": 13.304}, "sites": [["Mg", "2g", 0, 0, 0.1136], ["Mg", "2g", 0, 0, 0.371], ["Cu", "1c", 0.5, 0.5, 0], ["Ag", "1d", 0.5, 0.5, 0.5], ["Ag", "2h", 0.5, 0.5, 0.2418]]}}, "values": {"formation_energy_eV_per_atom": -0.168, "energy_above_hull_meV_per_atom": 18, "cohesive_energy_eV_per_atom": 2.59, "band_gap_eV": 0.0, "states_at_fermi_level_per_eV_per_atom": 0.3, "unenhanced_sommerfeld_coefficient_mJ_per_K2_per_mol_of_atoms": 0.71, "density_g_per_cm3": 5.8, "volume_Å3_per_atom": 17.32, "magnetic_order": "none", "dimensions_of_bonding": 3, "is_polar": false, "nearest_neighbours_Å": {"Mg–Cu": 2.74, "Mg–Ag": 2.85}, "neighbours": {"Mg1": "4 Cu at 2.74 Å, 4 Ag at 2.85 Å and 5 Mg (1 at 3.01 and 4 at 3.25 Å)", "Mg2": "8 Ag at 2.85 Å and 4 Mg at 3.25 Å", "Cu": "8 Mg at 2.74 Å and 2 Ag at 3.19 Å", "Ag1": "8 Mg at 2.85 Å and 4 Ag at 3.25 Å", "Ag2": "8 Mg at 2.85 Å, 1 Cu at 3.19 Å and 4 Ag at 3.25 Å"}, "shortest_distances_of_other_pairs_Å": {"Cu–Cu": 3.25}, "lowest_mixture_of_other_formulas": [{"formula": "MgAg", "space_group": "Pm-3m", "share_of_atoms": 0.75, "formation_energy_eV_per_atom": -0.211, "structure_is_from": "the Materials Project"}, {"formula": "MgCu2", "space_group": "Fd-3m", "share_of_atoms": 0.125, "formation_energy_eV_per_atom": -0.126, "structure_is_from": "the Materials Project"}, {"formula": "Mg2Cu", "space_group": "Fddd", "share_of_atoms": 0.125, "formation_energy_eV_per_atom": -0.095, "structure_is_from": "the Materials Project"}], "energy_above_that_mixture_meV_per_atom": 18}, "notes_on_the_results": {"notes": ["The relaxed crystal is itself among the listed phases, one from Alexandria.", "No lower state came from starting with parallel spins."]}, "run_times": {"relaxation_and_ground_state": ["The learned potential PET-MAD, first guess at the structure, which DFT may not use (8 atoms): 14 s on 4 vCPUs (Intel Xeon).", "r²SCAN single point, 5 runs (8 atoms): from 9 s (256 k-points, light settings) to 15 s (676 k-points) on 4 vCPUs (AMD EPYC), summing to 62 s.", "r²SCAN relaxation (8 atoms, 256 k-points, 4 steps): 16 s on 4 vCPUs (AMD EPYC).", "r²SCAN single point with band energies (8 atoms, 288 k-points, bands at 169 k-points): 21 s on 4 vCPUs (AMD EPYC).", "Together these used 7.5 vCPU-minutes."]}}